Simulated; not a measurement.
{"formula": "Mn2ZrTaO8", "space_group": "Cmmm", "property": "band gap", "method": {"name": "HSE06, without phonons or spin–orbit coupling", "program": "dft", "known_error": "In our tests HSE06 left no gap in two magnets that are measured to have one of about 1 eV or more."}, "notes": ["The calculation keeps the crystal's symmetry, so it could miss a gap that needs orbitals or charges to order, or atoms to pair.", "The remaining notes are on the crystal's structure and ground state.", "r²SCAN+U can choose the wrong magnetic order, or give one to a crystal that really has none."], "caution": "The crystal's structure or ground state is in some doubt; see the notes after the results.", "structure": {"cell": {"a": 6.55, "b": 6.656, "c": 6.116}, "sites": [["Mn", "4k", 0, 0, 0.2508], ["Zr", "2b", 0.5, 0, 0], ["Ta", "2c", 0.5, 0, 0.5], ["O", "4g", 0.1813, 0, 0], ["O", "4h", 0.191, 0, 0.5], ["O", "8n", 0, 0.3021, 0.2618]], "relaxed_in": "r²SCAN+U (U = 1.7 eV on Mn)", "starting_structure": "a calculated one from the Alexandria database"}, "values": {"band_gap_eV": 0.0, "sizes_of_the_largest_moments_within_atomic_spheres_μB": {"Mn": 3.09}}, "ground_state": {"method": "r²SCAN+U", "program": "dft", "energy_above_hull_meV_per_atom": 79, "band_gap_eV": 0.0, "band_gap_with_spin_orbit_eV": 0.0, "magnetic_order": "antiferromagnetic"}, "notes_on_the_results": {"notes": ["The remaining notes are on the crystal's structure and ground state.", "The ground state's Fermi level lies about 0.6 eV above a gap of about 0.5 eV, with 1 electron between them for every 12 atoms.", "The crystal comes out as a metal with its U, which suits insulators: a U favours moments, and an order of charges or orbitals that would open a gap can be missed."]}, "run_times": {"this_property": ["HSE06 single point with band energies, 2 runs (12 atoms, 108 k-points, bands at 4 k-points, spin-polarised): 40 to 51 s each on 16 vCPUs (AMD EPYC).", "PBEsol+U single point, 2 runs (12 atoms, 3×3×3 k-mesh, spin-polarised): 8 s each on 4 vCPUs (AMD EPYC).", "PBEsol+U search for the lowest filling of the orbitals (12 atoms, 3×3×3 k-mesh, spin-polarised, light settings): 28 s on 4 vCPUs (AMD EPYC).", "Together these used 27 vCPU-minutes."]}}